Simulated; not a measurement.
{"material": "amorphous Al₄₅Si₂₈Zr₁₅Sr₁₂ oxide", "family": "silicate glasses and oxynitrides", "design": {"base": "Al", "second": "Zr", "second_percent": 15, "third": "Si", "third_percent": 28, "fourth": "Sr", "fourth_percent": 12, "nitrogen": 0}, "nominal_atomic_percent": {"Al": 16.95, "O": 62.34, "Si": 10.55, "Sr": 4.52, "Zr": 5.65}, "method": "One cell of this glass, which learned potentials quenched from the melt and DFT then relaxed. One cell's values scatter about the glass's. Springs kept the hot anions from pairing. So fast a quench leaves more disorder than a real glass has, and the composition may really crystallise or unmix. VASP then calculated the cells in r²SCAN+rVV10 at one k-point, without spin. A cell counts as relaxed if no force is over 0.15 eV/Å. A learned potential proposes how the ions follow a strain or a field, and directions in which it slides are pinned. That can leave one cell's modulus a fifth too high. The moduli are Voigt's averages, an upper bound. Neighbours are counted within 1.32 times the cation's usual distance to its three nearest anions, and their means are over the cations. The mean bond length averages each kind of bond's median. The formation energy is from the elements' crystals and molecules, whose runs had their own cutoff and k-meshes, with no correction. The electrons' responses are plain r²SCAN's. The spectrum is of independent electrons on a finer mesh, with the empty bands raised by HSE06's shift. Tauc's line is fitted where α is 30,000 to 200,000 per cm, and no gap is given where it ends well below the cells' lowest transitions. The index is at 633 nm, from ε∞ in a finite field, with that spectrum's dispersion.", "check_against_measurements": {"summary": "Against measurements on dense films and bulk glasses of oxides and oxynitrides, this method's mean error, and its root-mean-square error in a change, were: density 1% low and 5% (45 cases); Young's modulus 18% low and 21% (29 cases); index 1% high and 3% (34 cases); dielectric constant κ 3% low and 37% (76 cases); Tauc gap 13% low and 23% (31 cases, and 1 with no value). Over amorphous materials of all sorts, they were 1% high and 2% for 50 bond lengths, and 1% high and 13% for 53 coordination numbers. No formation energy or thermal conductivity was compared.", "properties": {"density": {"bar": "met", "least_change_taken_as_resolved": "12%"}, "Young's modulus": {"bar": "missed, with an error in a change of 21% (23% among films), against a bar of 11% and 64% for predicting no change", "least_change_taken_as_resolved": "26%"}, "refractive index": {"bar": "missed, with an error in a change of 4.1% among films, against a bar of 3.5% and 19% for predicting no change", "least_change_taken_as_resolved": "7%"}, "dielectric constant κ": {"bar": "missed, with an error in a change of 37% (45% among films), against a bar of 15% and 90% for predicting no change", "least_change_taken_as_resolved": "45%"}, "Tauc gap": {"bar": "missed, with an error in a change of 23%, against a bar of 9% and 39% for predicting no change", "least_change_taken_as_resolved": "26%"}, "mean bond length": {"bar": "missed, with an error in a change of 2.7% among films, against a bar of 2% and 22% for predicting no change", "least_change_taken_as_resolved": "4%"}, "mean coordination number": {"bar": "missed, with an error in a change of 13% (15% among films), against a bar of 10% and 69% for predicting no change", "least_change_taken_as_resolved": "17%"}}}, "atoms_in_the_cell": {"Al": 16, "O": 60, "Si": 10, "Sr": 4, "Zr": 6}, "density_g_per_cm3": 3.348, "youngs_modulus_gpa": 98.781, "mean_coordination": 4.75, "mean_bond_length_angstrom": 1.944, "formation_energy_ev_per_atom": -3.255, "static_dielectric_constant": 8.905, "refractive_index": 1.684, "tauc_gap_ev": 5.857, "bulk_modulus_gpa": 66.933, "shear_modulus_gpa": 39.385, "electronic_dielectric_constant": 2.784, "hse06_gap_between_levels_at_gamma_ev": 5.181, "failures": [], "structure_from_the_learned_potential": {"cubic_cell_side_angstrom": 10.852, "positions_angstrom": {"Al": [[4.46, 2.77, 5.011], [4.318, 5.438, 9.015], [3.953, 2.242, 8.57], [4.334, 6.993, 0.995], [6.619, 4.226, 9.655], [7.395, 6.477, 8.361], [1.789, 5.797, 10.265], [3.616, 9.715, 2.591], [0.337, 5.501, 7.756], [8.804, 8.95, 4.86], [3.415, 2.072, 2.237], [8.927, 3.507, 8.354], [0.096, 0.47, 10.184], [2.881, 10.679, 5.211], [2.998, 4.902, 3.269], [6.768, 8.482, 10.322]], "O": [[3.533, 5.698, 4.806], [4.875, 0.784, 8.297], [8.896, 1.491, 0.68], [10.586, 10.045, 0.477], [3.672, 9.389, 4.318], [4.245, 1.026, 5.082], [2.433, 1.76, 7.718], [0.226, 0.704, 7.082], [8.638, 8.217, 2.327], [2.185, 4.171, 9.675], [7.082, 8.934, 4.536], [7.352, 6.553, 6.58], [9.035, 7.158, 4.615], [4.343, 5.52, 2.199], [5.959, 5.95, 9.197], [5.553, 9.28, 9.204], [3.697, 3.587, 6.367], [3.916, 6.031, 7.395], [10.461, 3.614, 1.556], [8.481, 2.547, 6.964], [10.573, 3.899, 8.045], [0.951, 5.838, 0.885], [9.911, 9.968, 3.867], [5.466, 9.69, 6.508], [6.562, 4.272, 0.576], [6.075, 3.407, 4.595], [7.453, 0.473, 2.643], [1.377, 10.485, 9.187], [1.568, 5.158, 6.537], [7.658, 2.734, 9.434], [1.258, 4.927, 3.293], [3.501, 6.32, 10.364], [2.449, 10.135, 6.799], [7.289, 0.001, 8.109], [9.217, 9.448, 6.464], [8.264, 3.057, 2.863], [3.331, 1.852, 10.181], [9.832, 1.562, 5.014], [2.508, 3.227, 1.3], [5.277, 2.155, 2.267], [8.849, 4.641, 5.351], [10.361, 1.193, 2.576], [0.726, 2.026, 10.505], [4.94, 3.716, 8.956], [9.748, 5.841, 2.49], [7.98, 7.832, 9.218], [7.181, 5.956, 3.083], [7.813, 9.79, 0.155], [5.892, 7.6, 0.638], [5.287, 10.346, 2.588], [8.121, 4.968, 8.778], [3.388, 3.189, 3.672], [9.525, 0.439, 9.085], [9.928, 6.504, 7.009], [0.872, 6.57, 9.013], [7.339, 0.871, 5.448], [3.398, 8.412, 1.488], [2.972, 0.398, 1.992], [1.38, 0.531, 4.484], [5.927, 0.727, 0.266]], "Si": [[8.796, 6.129, 5.932], [5.737, 10.323, 7.96], [9.448, 2.423, 1.897], [10.684, 0.561, 4.051], [3.154, 5.138, 6.289], [8.575, 6.766, 2.991], [6.054, 0.745, 1.863], [0.229, 5.045, 2.057], [1.661, 0.327, 7.731], [2.109, 2.831, 10.624]], "Sr": [[5.234, 7.42, 5.496], [3.599, 10.298, 10.447], [10.229, 8.504, 8.783], [0.906, 2.869, 6.08]], "Zr": [[5.987, 10.552, 4.64], [6.174, 4.335, 2.4], [7.641, 0.824, 9.999], [9.064, 10.104, 1.71], [9.048, 0.516, 6.995], [8.002, 2.822, 4.964]]}}, "structure_relaxed_by_dft": {"cubic_cell_side_angstrom": 10.843, "positions_angstrom": {"Al": [[4.46, 2.767, 5.011], [4.317, 5.442, 9.005], [3.957, 2.242, 8.571], [4.336, 6.981, 0.996], [6.612, 4.229, 9.645], [7.394, 6.476, 8.356], [1.792, 5.797, 10.261], [3.606, 9.699, 2.59], [0.342, 5.501, 7.75], [8.8, 8.94, 4.852], [3.405, 2.069, 2.244], [8.921, 3.503, 8.35], [0.094, 0.471, 10.178], [2.884, 10.667, 5.205], [2.99, 4.902, 3.268], [6.762, 8.474, 10.319]], "O": [[3.531, 5.699, 4.797], [4.891, 0.792, 8.292], [8.875, 1.499, 0.674], [10.572, 10.042, 0.486], [3.666, 9.369, 4.315], [4.248, 1.021, 5.073], [2.439, 1.764, 7.716], [0.228, 0.707, 7.075], [8.618, 8.2, 2.309], [2.185, 4.17, 9.671], [7.08, 8.921, 4.524], [7.345, 6.542, 6.574], [9.028, 7.15, 4.606], [4.332, 5.516, 2.192], [5.957, 5.953, 9.187], [5.545, 9.263, 9.195], [3.695, 3.589, 6.36], [3.912, 6.038, 7.39], [10.458, 3.613, 1.546], [8.478, 2.54, 6.962], [10.566, 3.9, 8.04], [0.956, 5.843, 0.892], [9.902, 9.954, 3.856], [5.462, 9.681, 6.497], [6.547, 4.271, 0.574], [6.069, 3.401, 4.587], [7.445, 0.472, 2.648], [1.376, 10.483, 9.184], [1.565, 5.16, 6.531], [7.639, 2.732, 9.412], [1.25, 4.918, 3.301], [3.506, 6.313, 10.358], [2.455, 10.129, 6.795], [7.293, 10.827, 8.101], [9.215, 9.438, 6.453], [8.258, 3.05, 2.858], [3.33, 1.846, 10.177], [9.825, 1.557, 5.003], [2.499, 3.223, 1.306], [5.264, 2.149, 2.27], [8.85, 4.635, 5.345], [10.349, 1.193, 2.567], [0.72, 2.027, 10.493], [4.934, 3.718, 8.95], [9.726, 5.827, 2.484], [7.975, 7.834, 9.21], [7.161, 5.939, 3.107], [7.793, 9.786, 0.161], [5.9, 7.586, 0.651], [5.279, 10.327, 2.584], [8.122, 4.969, 8.776], [3.388, 3.192, 3.673], [9.517, 0.434, 9.081], [9.924, 6.505, 7.004], [0.88, 6.571, 9.007], [7.343, 0.868, 5.444], [3.397, 8.399, 1.481], [2.968, 0.395, 1.996], [1.386, 0.527, 4.474], [5.915, 0.729, 0.262]], "Si": [[8.793, 6.125, 5.924], [5.737, 10.31, 7.95], [9.442, 2.426, 1.887], [10.678, 0.556, 4.041], [3.152, 5.141, 6.283], [8.555, 6.755, 2.988], [6.043, 0.742, 1.861], [0.225, 5.045, 2.059], [1.663, 0.332, 7.725], [2.106, 2.829, 10.618]], "Sr": [[5.227, 7.417, 5.483], [3.594, 10.28, 10.441], [10.226, 8.506, 8.766], [0.898, 2.872, 6.077]], "Zr": [[5.994, 10.543, 4.63], [6.157, 4.324, 2.401], [7.626, 0.826, 9.989], [9.049, 10.09, 1.717], [9.04, 0.512, 6.991], [8.001, 2.817, 4.956]]}}, "run_times": ["melt and quench on the learned potential PET-MAD-S 1.6 (with VASP's single points, to correct its pressure), 6 runs (96 to 104 atoms): 5,725 to 6,380 s each on 4 vCPUs (AMD EPYC).", "r²SCAN+rVV10 relaxation in VASP, 6 runs (96 to 104 atoms): 234 to 790 s each on 16 vCPUs (AMD EPYC, Intel Xeon).", "r²SCAN response to a field in VASP, 4 runs (96 to 103 atoms): 1,134 to 2,473 s each on 16 vCPUs (AMD EPYC, Intel Xeon).", "r²SCAN+rVV10 force constants in VASP, 4 runs (96 to 103 atoms): 555 to 855 s each on 16 vCPUs (AMD EPYC).", "r²SCAN+rVV10 elastic constants in VASP, 6 runs (96 to 104 atoms): 837 to 1,039 s each on 16 vCPUs (AMD EPYC, Intel Xeon).", "HSE06 levels in VASP, 4 runs (96 to 103 atoms): 161 to 220 s each on 16 vCPUs (AMD EPYC).", "r²SCAN optical spectrum in VASP, 4 runs (96 to 103 atoms): 470 to 959 s each on 16 vCPUs (AMD EPYC, Intel Xeon)."]}